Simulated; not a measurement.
{"formula": "Rh2Zn2Si", "space_group": "P4/mbm", "property": "plasma frequency and Fermi velocity", "method": {"name": "r²SCAN", "program": "The DFT code and BoltzTraP2 26.3.1", "known_error": "In our tests on 28 metals, its plasma frequencies missed the measured ones by 13% in the median and were mostly too high, most of all in the magnets Fe and FeSn, at 1.7 and 2.6 times the measured."}, "notes": ["BoltzTraP2 interpolated the bands from 357 irreducible k-points. The sums over the Fermi surface are at 300 K, without spin–orbit coupling. The plasma frequency is Drude's, unscreened. All electrons are taken to have one mean free path λ, which isn't calculated. Correlations that make electrons heavier are left out."], "values": {"plasma_frequency_eV": 4.93, "rms_fermi_velocity_1e5_m_per_s": 5.67, "resistivity_times_mean_free_path_1e-16_ohm_m2": 12.7, "lowest_plasma_frequency_eV": 3.77, "highest_plasma_frequency_eV": 6.67, "resistivity_times_mean_free_path_along_best_axis_1e-16_ohm_m2": 7.26, "resistivity_times_mean_free_path_along_worst_axis_1e-16_ohm_m2": 20.2}, "structure": {"cell": {"a": 6.05, "c": 3.971}, "sites": [["Rh", "4g", 0.157, 0.657, 0], ["Zn", "4h", 0.3497, 0.8497, 0.5], ["Si", "2a", 0, 0, 0]], "relaxed_in": "r²SCAN", "starting_structure": "a calculated one from the Alexandria database"}, "ground_state": {"method": "r²SCAN", "program": "dft", "energy_above_hull_meV_per_atom": 107, "magnetic_order": "none"}, "notes_on_the_results": {"notes": ["The plasma frequency is 3.77 eV in the ab plane and 6.67 along c, with a root mean square of 4.93. On their own k-mesh, these sums have 0.42 states per eV and atom at the Fermi level.", "The resistivity times λ is 20.2 × 10⁻¹⁶ Ω m² in the ab plane and 7.26 along c, with a harmonic mean of 12.7."]}, "run_times": {"this_property": ["r²SCAN single point with band energies (10 atoms, 300 k-points, bands at 64 k-points): 22 s on 4 vCPUs (Intel Xeon).", "r²SCAN single point with band energies, 4 runs (10 atoms, 300 k-points): from 6 s (bands at 357 k-points) to 14 s (bands at 320 k-points) on 16 vCPUs, summing to 46 s.", "BoltzTraP2, band interpolation and Boltzmann transport, 3 runs (10 atoms, 5 bands): from 7 s (150 irreducible k-points) to 8 s (64 irreducible k-points) on 4 vCPUs (AMD EPYC), summing to 22 s.", "Together these used 15 vCPU-minutes."]}}